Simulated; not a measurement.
{"subject": "A step of wet etching: the Si–N bond of SiF₃–NHSiH₃, attacked in water by HF with H₃O⁺, with 3 further water molecules", "context": "The cluster is a free molecule that stands for one site of silicon nitride, with no lattice to hold it. The etchant is met in acidified HF. Clusters and etchants are crossed systematically, so this needn't be a workable etch, and one step's rate isn't a film's etch rate.", "cluster_smiles": "F[Si:1](F)(F)[NH:2][SiH3]", "etchant_smiles": "[FH:3].[OH3+]", "numbered_atoms": "1 is the centre, 2 leaves it, and 3 or an atom like it attacks. Protons on N, O, S and halogens are free to move, so the names are of the starting forms.", "total_charge": 1, "method": {"search": "A learned potential (OrbMol-v2), with a correction for the solvent that we fitted to DFT, searched at random for the complexes, intermediates and saddles, with protons passing directly or by way of the other molecules. It kept only paths on which the named etchant breaks the named bond, though a water may bind the centre too, and which leave the cluster's other bonds whole. So an attack by another of the molecules, on another bond or on a capping group may be faster. Most of that search ran on a quicker network that we taught to copy the potential, which then refined the lowest. All structures are closed shells, so no path by way of radicals, or of the solid's own electrons and holes, was searched.", "structures_and_vibrations": "B3LYP-D4 in PySCF, in a C-PCM continuum of water with SMD's radii (but at least 2 Å for metals), then converged the lowest candidates, followed each saddle downhill to both its ends by relaxations in short steps, and gave the vibrations, by differences of its forces. Its basis is def2-SVP on H to F, and def2-TZVP on heavier atoms without the main groups' f functions, with diffuse functions on N, chalcogens and halogens. Every structure, vibration and energy here is from DFT or beyond. ", "energies": "Final energies are single points by PySCF, in the def2-TZVPD basis with density fitting, in SMD's continuum of water at 25 °C, with SMD18's radii for Br and I and at least 2 Å for each metal. Elements past Kr have def2's scalar-relativistic core potentials, and there is no other relativity, no spin–orbit coupling and no counterpoise correction. The second continuum is C-PCM, with 1.2 times the van der Waals radii (1.32 Å for H, and at least 2.4 Å for metals) and no surface tensions. The values in a vacuum are on the same structures. There most ions with two or more negative charges don't bind their last electrons, which only the basis holds in. CCSD(T) is a composite estimate of its basis limit in a vacuum, with ωB97M-V's solvation energy added: Hartree–Fock in quadruple zeta, MP2's correlation extrapolated from triple and quadruple zeta (both by PySCF), and Psi4's DLPNO-CCSD(T) less its local MP2 in triple zeta, with its normal cut-offs, but for a tight one on pairs and looser ones on triples. The bases are jun-cc-pV(n+d)Z for H, B to F and Al to Cl, cc-pwCVnZ for the d block, and aug-cc-pwCVnZ less its highest diffuse shell for the heavier p block, with core potentials from Cu on. The d block's outer cores and the heavier p block's d shells are correlated, and other cores are frozen. On 14 small reactions of ours, the local approximation was 0.014 eV (0.6% of their mean size) from canonical CCSD(T) on average, and at most 0.04 eV (3%), and bound every complex a little too weakly.", "charges_and_bond_orders": "Charges, Wiberg's bond orders (both in intrinsic atomic orbitals) and frontier levels are ωB97M-V's in SMD. Atoms are numbered by their lines in that point's own structure, and angles are in degrees.", "free_energies": "A free energy adds to each method's energy the zero-point and thermal terms of a rigid rotor and harmonic oscillator, with Grimme's free-rotor entropy for soft modes, at 1 mol/L. Each state is the lowest arrangement that was found for it, with no symmetry number or entropy of conformers, so values are for one bond. Changes of conformer and of hydrogen bonds, the moves of protons away from an intermediate's centre or within the reactants' and products' complexes, and a metal's uptake of water are all taken to be fast.", "barriers_and_rates": "The barrier is the largest rise in free energy along the path, from the separate reactants, their complex, or any intermediate that is reached before that rise's top. B3LYP-D4, with estimated thermal terms, judges which minima off the path are so reached. But where such a minimum seemed deep enough to raise the barrier, and its way in lay within about 30 kJ/mol of that top, ωB97M-V at 25 °C settles it for all methods. Every method's barrier is along the path that is lowest by ωB97M-V, which needn't be its own lowest. Rates are Eyring's, with no tunnelling or recrossing. The continuum is that of pure water at 25 °C at every temperature, which is a rough stand-in for a hot or concentrated bath, and its own entropy is counted in the energy. Bringing molecules together costs a gas's entropy here, so a barrier from the separate reactants probably grows too fast with temperature, by roughly 15 kJ/mol in 100 K, and these rates give no reliable activation energy."}, "known_errors": "These calculations missed their check against measurements, in every method. On 31 measured rates of molecules in water, ωB97M-V's barriers are 13 kJ/mol (17%) off on average, which is over a hundredfold in rate. It orders 49 of 53 clearly different pairs of molecules' rates rightly, but its differences are about as far off as the measured ones are large. Against 19 etch rates of Si, Ge and their compounds, each taken as one site's barrier, it's 27 kJ/mol (30%) off, and orders only 16 of 21 clear pairs rightly, so it doesn't predict selectivities. Its 22 activation energies are 30 kJ/mol (51%) too low on average. No molecule tested an oxidation, fluoride's attack on Si, or any bond of Si or Ge but Si–O, and nothing tested HfO₂, ZrO₂, a low-k film or any III–V compound but AlN. For Si–N bonds, ωB97M-V's barriers are 38 kJ/mol (40%) too low on average against six etch rates of silicon nitride, and they wrongly make it faster than silica in dilute HF. In our own tests, three new searches in place of the one, with an earlier and less thorough way of following them up, moved 102 barriers by 4 kJ/mol (6%) on average, 13 of them by over 10, and by at most 26. Converging and vibrating the structures again in a triple-zeta basis on every atom moved 21 smaller cases' barriers by 1.2 kJ/mol (1.4%) on average, and by at most 4. The forces leave out the grid's response. Adding it, on a finer grid, moved 34 structures' free energies by 0.3 kJ/mol on average (0.4% of a typical barrier), and by at most 3.", "separate_reactants": {"about": "The zero of every level is the cluster alone at 1 mol/L, and the etchant together with its waters at 1 mol/L, each in the continuum. That leaves out the coming together of HF and H₃O⁺ from a dilute bath, whose free energy is +21 kJ/mol by ωB97M-V at 1 mol/L, from three waters round each.", "cluster": {"centre": "Si2", "centre's_charge": 2.09, "centre's_neighbours": [{"atoms": "Si2–N5", "group": "NH(Si), which leaves", "length_ang": 1.665, "bond_order": 0.86, "charge": -1.22, "hydrogen_bonds_accepted": 0}, {"atoms": "Si2–F1", "group": "F", "length_ang": 1.595, "bond_order": 0.65, "charge": -0.57, "hydrogen_bonds_accepted": 0, "angle_from_the_leaving_atom": 115}, {"atoms": "Si2–F3", "group": "F", "length_ang": 1.59, "bond_order": 0.65, "charge": -0.57, "hydrogen_bonds_accepted": 0, "angle_from_the_leaving_atom": 111}, {"atoms": "Si2–F4", "group": "F", "length_ang": 1.592, "bond_order": 0.65, "charge": -0.57, "hydrogen_bonds_accepted": 0, "angle_from_the_leaving_atom": 113}], "highest_filled_eV": -10.574, "lowest_empty_eV": 0.729, "imaginary_modes_counted_as_real_per_cm": ["52i"]}, "etchant_with_its_waters": {"molecules": "HF + H₃O⁺ + 3 H₂O", "highest_filled_eV": -12.274, "imaginary_modes_counted_as_real_per_cm": ["30i"]}}, "mechanism": "associative: the centre takes a new group, and the bond breaks afterwards", "lowest_path_found": [{"point": "the reactants' complex", "molecules": "Si₂H₄NF₃ + HF + H₃O⁺ + 3 H₂O", "free_energy_at_25_C_kJ_per_mol": {"ωB97M-V": 24.7, "PBE0-D3(BJ)": 24.1, "r²SCAN-D4": 23.5, "LC-ωPBE-D3(BJ)": 25.8, "CCSD(T)": 28.0, "ωB97M-V in C-PCM": 39.1}, "energy_without_thermal_terms_by_ωB97M-V_kJ_per_mol": -27.0, "centre": "Si2", "centre's_charge": 2.07, "centre's_neighbours": [{"atoms": "Si2–N5", "group": "NH(Si), which leaves", "length_ang": 1.662, "bond_order": 0.87, "charge": -1.22, "hydrogen_bonds_accepted": 0}, {"atoms": "Si2–F1", "group": "F", "length_ang": 1.594, "bond_order": 0.65, "charge": -0.57, "hydrogen_bonds_accepted": 0, "angle_from_the_leaving_atom": 113}, {"atoms": "Si2–F3", "group": "F", "length_ang": 1.59, "bond_order": 0.66, "charge": -0.57, "hydrogen_bonds_accepted": 0, "angle_from_the_leaving_atom": 112}, {"atoms": "Si2–F4", "group": "F", "length_ang": 1.598, "bond_order": 0.64, "charge": -0.57, "hydrogen_bonds_accepted": 0, "angle_from_the_leaving_atom": 115}], "imaginary_modes_counted_as_real_per_cm": ["42i", "6i"]}, {"point": "saddle 1", "what": "Between the two ends of its descents, Si2–F7 forms and H16 moves from F7 to O11.", "unstable_mode_per_cm": "18i", "that_mode_mostly_changes": ["Si2–F7"], "free_energy_at_25_C_kJ_per_mol": {"ωB97M-V": 34.1, "PBE0-D3(BJ)": 39.4, "r²SCAN-D4": 31.7, "LC-ωPBE-D3(BJ)": 39.3, "CCSD(T)": 39.2, "ωB97M-V in C-PCM": 43.3}, "energy_without_thermal_terms_by_ωB97M-V_kJ_per_mol": -25.8, "centre": "Si2", "centre's_charge": 2.06, "centre's_neighbours": [{"atoms": "Si2–N5", "group": "NH(Si), which leaves", "length_ang": 1.67, "bond_order": 0.86, "charge": -1.21, "hydrogen_bonds_accepted": 0}, {"atoms": "Si2–F1", "group": "F", "length_ang": 1.602, "bond_order": 0.64, "charge": -0.58, "hydrogen_bonds_accepted": 0, "angle_from_the_leaving_atom": 108}, {"atoms": "Si2–F3", "group": "F", "length_ang": 1.595, "bond_order": 0.64, "charge": -0.57, "hydrogen_bonds_accepted": 0, "angle_from_the_leaving_atom": 118}, {"atoms": "Si2–F4", "group": "F", "length_ang": 1.592, "bond_order": 0.65, "charge": -0.57, "hydrogen_bonds_accepted": 0, "angle_from_the_leaving_atom": 116}, {"atoms": "Si2–F7", "group": "FH", "length_ang": 2.756, "bond_order": 0.06, "charge": -0.54, "hydrogen_bonds_accepted": 1, "angle_from_the_leaving_atom": 78}], "other_changing_bonds": [{"atoms": "F7–H16", "length_ang": 1.088, "bond_order": 0.46}, {"atoms": "O11–H16", "length_ang": 1.273, "bond_order": 0.36}]}, {"point": "intermediate 1", "what": "an adduct", "molecules": "Si₂H₄NF₄⁻ + 2 H₃O⁺ + 2 H₂O", "free_energy_at_25_C_kJ_per_mol": {"ωB97M-V": 22.5, "PBE0-D3(BJ)": 27.6, "r²SCAN-D4": 22.5, "LC-ωPBE-D3(BJ)": 28.3, "CCSD(T)": 28.4, "ωB97M-V in C-PCM": 51.9}, "energy_without_thermal_terms_by_ωB97M-V_kJ_per_mol": -60.8, "centre": "Si2", "centre's_charge": 2.01, "centre's_neighbours": [{"atoms": "Si2–N5", "group": "NH(Si), which leaves", "length_ang": 1.745, "bond_order": 0.72, "charge": -1.17, "hydrogen_bonds_accepted": 1}, {"atoms": "Si2–F1", "group": "F", "length_ang": 1.641, "bond_order": 0.59, "charge": -0.59, "hydrogen_bonds_accepted": 1, "angle_from_the_leaving_atom": 122}, {"atoms": "Si2–F3", "group": "F", "length_ang": 1.628, "bond_order": 0.61, "charge": -0.59, "hydrogen_bonds_accepted": 0, "angle_from_the_leaving_atom": 123}, {"atoms": "Si2–F4", "group": "F", "length_ang": 1.739, "bond_order": 0.47, "charge": -0.6, "hydrogen_bonds_accepted": 1, "angle_from_the_leaving_atom": 91}, {"atoms": "Si2–F7", "group": "F", "length_ang": 1.685, "bond_order": 0.52, "charge": -0.63, "hydrogen_bonds_accepted": 0, "angle_from_the_leaving_atom": 91}]}, {"point": "saddle 2", "what": "Between the two ends of its descents, H19 moves from O8 to N5.", "unstable_mode_per_cm": "888i", "that_mode_mostly_changes": ["N5–H19", "O8–H19"], "free_energy_at_25_C_kJ_per_mol": {"ωB97M-V": 17.3, "PBE0-D3(BJ)": 19.2, "r²SCAN-D4": 12.8, "LC-ωPBE-D3(BJ)": 20.0, "CCSD(T)": 24.2, "ωB97M-V in C-PCM": 41.4}, "energy_without_thermal_terms_by_ωB97M-V_kJ_per_mol": -57.8, "note": "By ωB97M-V, with the thermal terms, it lies under a neighbouring minimum, and so is no barrier from that side.", "centre": "Si2", "centre's_charge": 2.03, "centre's_neighbours": [{"atoms": "Si2–N5", "group": "NH(Si), which leaves", "length_ang": 1.782, "bond_order": 0.64, "charge": -1.09, "hydrogen_bonds_accepted": 1}, {"atoms": "Si2–F1", "group": "F", "length_ang": 1.623, "bond_order": 0.62, "charge": -0.59, "hydrogen_bonds_accepted": 0, "angle_from_the_leaving_atom": 121}, {"atoms": "Si2–F3", "group": "F", "length_ang": 1.631, "bond_order": 0.61, "charge": -0.58, "hydrogen_bonds_accepted": 0, "angle_from_the_leaving_atom": 121}, {"atoms": "Si2–F4", "group": "F", "length_ang": 1.671, "bond_order": 0.55, "charge": -0.63, "hydrogen_bonds_accepted": 0, "angle_from_the_leaving_atom": 92}, {"atoms": "Si2–F7", "group": "F", "length_ang": 1.733, "bond_order": 0.46, "charge": -0.6, "hydrogen_bonds_accepted": 1, "angle_from_the_leaving_atom": 88}], "other_changing_bonds": [{"atoms": "N5–H19", "length_ang": 1.348, "bond_order": 0.38}, {"atoms": "O8–H19", "length_ang": 1.189, "bond_order": 0.45}]}, {"point": "intermediate 2", "what": "an adduct", "molecules": "Si₂H₅NF₄ + H₃O⁺ + 3 H₂O", "free_energy_at_25_C_kJ_per_mol": {"ωB97M-V": -29.0, "PBE0-D3(BJ)": -22.2, "r²SCAN-D4": -24.7, "LC-ωPBE-D3(BJ)": -26.0, "CCSD(T)": -29.9, "ωB97M-V in C-PCM": -24.2}, "energy_without_thermal_terms_by_ωB97M-V_kJ_per_mol": -94.6, "centre": "Si2", "centre's_charge": 2.07, "centre's_neighbours": [{"atoms": "Si2–N5", "group": "NH₂(Si), which leaves", "length_ang": 1.917, "bond_order": 0.48, "charge": -0.96, "hydrogen_bonds_accepted": 0}, {"atoms": "Si2–F1", "group": "F", "length_ang": 1.622, "bond_order": 0.61, "charge": -0.59, "hydrogen_bonds_accepted": 0, "angle_from_the_leaving_atom": 88}, {"atoms": "Si2–F3", "group": "F", "length_ang": 1.627, "bond_order": 0.6, "charge": -0.59, "hydrogen_bonds_accepted": 0, "angle_from_the_leaving_atom": 88}, {"atoms": "Si2–F4", "group": "F", "length_ang": 1.656, "bond_order": 0.58, "charge": -0.62, "hydrogen_bonds_accepted": 0, "angle_from_the_leaving_atom": 179}, {"atoms": "Si2–F7", "group": "F", "length_ang": 1.629, "bond_order": 0.59, "charge": -0.58, "hydrogen_bonds_accepted": 1, "angle_from_the_leaving_atom": 88}]}, {"point": "held point 1", "what": "No lower saddle was found for this part, in which Si2–N5 breaks. In its place this is the structure relaxed with Si2–N5 held apart, from which DFT falls to the bonded side when it's let go.", "force_left_on_that_bond_eV_per_ang": 0.12, "free_energy_at_25_C_kJ_per_mol": {"ωB97M-V": 5.8, "PBE0-D3(BJ)": 19.1, "r²SCAN-D4": 8.8, "LC-ωPBE-D3(BJ)": 18.5, "CCSD(T)": 1.6, "ωB97M-V in C-PCM": 6.4}, "energy_without_thermal_terms_by_ωB97M-V_kJ_per_mol": -45.6, "centre": "Si2", "centre's_charge": 2.17, "centre's_neighbours": [{"atoms": "Si2–N5", "group": "NH₂(Si), which leaves", "length_ang": 3.416, "bond_order": 0.03, "charge": -1.03, "hydrogen_bonds_accepted": 0}, {"atoms": "Si2–F1", "group": "F", "length_ang": 1.581, "bond_order": 0.67, "charge": -0.56, "hydrogen_bonds_accepted": 0, "angle_from_the_leaving_atom": 75}, {"atoms": "Si2–F3", "group": "F", "length_ang": 1.577, "bond_order": 0.67, "charge": -0.56, "hydrogen_bonds_accepted": 0, "angle_from_the_leaving_atom": 178}, {"atoms": "Si2–F4", "group": "F", "length_ang": 1.571, "bond_order": 0.68, "charge": -0.55, "hydrogen_bonds_accepted": 0, "angle_from_the_leaving_atom": 68}, {"atoms": "Si2–F7", "group": "F", "length_ang": 1.573, "bond_order": 0.67, "charge": -0.55, "hydrogen_bonds_accepted": 0, "angle_from_the_leaving_atom": 71}]}, {"point": "the products' complex", "molecules": "SiH₄O₂F₄ + SiH₆N⁺ + 2 H₂O", "free_energy_at_25_C_kJ_per_mol": {"ωB97M-V": -73.4, "PBE0-D3(BJ)": -53.1, "r²SCAN-D4": -66.0, "LC-ωPBE-D3(BJ)": -65.8, "CCSD(T)": -71.6, "ωB97M-V in C-PCM": -74.7}, "energy_without_thermal_terms_by_ωB97M-V_kJ_per_mol": -150.8, "centre": "Si2", "centre's_charge": 2.0, "centre's_neighbours": [{"atoms": "Si2–N5", "group": "NH₃(Si), which leaves", "length_ang": 3.772, "bond_order": 0, "charge": -0.78, "hydrogen_bonds_accepted": 0}, {"atoms": "Si2–F1", "group": "F", "length_ang": 1.672, "bond_order": 0.54, "charge": -0.61, "hydrogen_bonds_accepted": 0}, {"atoms": "Si2–F3", "group": "F", "length_ang": 1.681, "bond_order": 0.51, "charge": -0.62, "hydrogen_bonds_accepted": 1}, {"atoms": "Si2–F4", "group": "F", "length_ang": 1.667, "bond_order": 0.54, "charge": -0.63, "hydrogen_bonds_accepted": 0}, {"atoms": "Si2–F7", "group": "F", "length_ang": 1.663, "bond_order": 0.55, "charge": -0.63, "hydrogen_bonds_accepted": 0}, {"atoms": "Si2–O9", "group": "OH₂", "length_ang": 1.893, "bond_order": 0.4, "charge": -0.69, "hydrogen_bonds_accepted": 0}, {"atoms": "Si2–O10", "group": "OH₂", "length_ang": 1.858, "bond_order": 0.42, "charge": -0.69, "hydrogen_bonds_accepted": 0}], "imaginary_modes_counted_as_real_per_cm": ["148i"]}], "barrier": {"at_25_C_kJ_per_mol": {"ωB97M-V": 54.8, "PBE0-D3(BJ)": 54.5, "r²SCAN-D4": 54.9, "LC-ωPBE-D3(BJ)": 64.4, "CCSD(T)": 43.8, "ωB97M-V in C-PCM": 51.9}, "range_over_the_methods_kJ_per_mol": 20.6, "that_range_as_percent_of_ωB97M-V's_barrier": 38, "by_ωB97M-V_it_runs": "from intermediate 3, a side well that is reached more easily than that top, to held point 1", "its_parts_by_ωB97M-V_kJ_per_mol": {"energy_in_a_vacuum": -4.3, "the_continuum": 85.9, "zero_point_energy": -16.1, "thermal_enthalpy": 9.1, "minus_T_times_entropy": -19.8}, "the_same_rise_by_the_structures'_B3LYP-D4_kJ_per_mol": 58.6}, "rates": [{"celsius": 25, "barrier_by_ωB97M-V_kJ_per_mol": 54.8, "log10_of_the_rate_per_second_with_1_mol_per_L_of_etchant_with_its_parts_together": {"ωB97M-V": 3.2, "PBE0-D3(BJ)": 3.2, "r²SCAN-D4": 3.2, "LC-ωPBE-D3(BJ)": 1.5, "CCSD(T)": 5.1, "ωB97M-V in C-PCM": 3.7}}, {"celsius": 80, "barrier_by_ωB97M-V_kJ_per_mol": 52.2, "log10_of_the_rate_per_second_with_1_mol_per_L_of_etchant_with_its_parts_together": {"ωB97M-V": 5.1, "PBE0-D3(BJ)": 5.2, "r²SCAN-D4": 5.1, "LC-ωPBE-D3(BJ)": 3.7, "CCSD(T)": 5.6, "ωB97M-V in C-PCM": 3.6}}], "another_path": {"mechanism": "associative: the centre takes a new group, and the bond breaks afterwards", "points": ["the reactants' complex", "saddle 1", "intermediate 1", "saddle 2", "intermediate 2", {"point": "saddle 3", "what": "Between the two ends of its descents, Si2–O10 forms.", "unstable_mode_per_cm": "57i", "that_mode_mostly_changes": ["Si2–O10"], "free_energy_at_25_C_kJ_per_mol": {"ωB97M-V": -18.4, "PBE0-D3(BJ)": -8.0, "r²SCAN-D4": -14.4, "LC-ωPBE-D3(BJ)": -13.7, "CCSD(T)": -17.5, "ωB97M-V in C-PCM": -13.0}, "energy_without_thermal_terms_by_ωB97M-V_kJ_per_mol": -88.6, "centre": "Si2", "centre's_charge": 2.06, "centre's_neighbours": [{"atoms": "Si2–N5", "group": "NH₂(Si), which leaves", "length_ang": 1.934, "bond_order": 0.47, "charge": -0.94, "hydrogen_bonds_accepted": 0}, {"atoms": "Si2–F1", "group": "F", "length_ang": 1.635, "bond_order": 0.59, "charge": -0.58, "hydrogen_bonds_accepted": 1, "angle_from_the_leaving_atom": 87}, {"atoms": "Si2–F3", "group": "F", "length_ang": 1.628, "bond_order": 0.59, "charge": -0.59, "hydrogen_bonds_accepted": 0, "angle_from_the_leaving_atom": 86}, {"atoms": "Si2–F4", "group": "F", "length_ang": 1.65, "bond_order": 0.59, "charge": -0.61, "hydrogen_bonds_accepted": 0, "angle_from_the_leaving_atom": 174}, {"atoms": "Si2–F7", "group": "F", "length_ang": 1.617, "bond_order": 0.61, "charge": -0.59, "hydrogen_bonds_accepted": 0, "angle_from_the_leaving_atom": 91}, {"atoms": "Si2–O10", "group": "OH₂", "length_ang": 3.183, "bond_order": 0.03, "charge": -0.71, "hydrogen_bonds_accepted": 1, "angle_from_the_leaving_atom": 91}]}, {"point": "intermediate 3", "what": "an adduct", "molecules": "Si₂H₇NOF₄ + H₃O⁺ + 2 H₂O", "free_energy_at_25_C_kJ_per_mol": {"ωB97M-V": -49.0, "PBE0-D3(BJ)": -35.4, "r²SCAN-D4": -46.0, "LC-ωPBE-D3(BJ)": -45.9, "CCSD(T)": -42.2, "ωB97M-V in C-PCM": -37.9}, "energy_without_thermal_terms_by_ωB97M-V_kJ_per_mol": -127.2, "centre": "Si2", "centre's_charge": 1.98, "centre's_neighbours": [{"atoms": "Si2–N5", "group": "NH₂(Si), which leaves", "length_ang": 1.947, "bond_order": 0.45, "charge": -0.94, "hydrogen_bonds_accepted": 0}, {"atoms": "Si2–F1", "group": "F", "length_ang": 1.665, "bond_order": 0.55, "charge": -0.63, "hydrogen_bonds_accepted": 0, "angle_from_the_leaving_atom": 90}, {"atoms": "Si2–F3", "group": "F", "length_ang": 1.679, "bond_order": 0.51, "charge": -0.62, "hydrogen_bonds_accepted": 0, "angle_from_the_leaving_atom": 89}, {"atoms": "Si2–F4", "group": "F", "length_ang": 1.67, "bond_order": 0.53, "charge": -0.64, "hydrogen_bonds_accepted": 0, "angle_from_the_leaving_atom": 88}, {"atoms": "Si2–F7", "group": "F", "length_ang": 1.693, "bond_order": 0.52, "charge": -0.59, "hydrogen_bonds_accepted": 1, "angle_from_the_leaving_atom": 176}, {"atoms": "Si2–O9", "group": "OH₂", "length_ang": 1.886, "bond_order": 0.4, "charge": -0.69, "hydrogen_bonds_accepted": 0, "angle_from_the_leaving_atom": 86}]}, {"point": "held point 2", "what": "No lower saddle was found for this part, in which Si2–N5 breaks. In its place this is the structure relaxed with Si2–N5 held apart, from which DFT falls to the bonded side when it's let go.", "force_left_on_that_bond_eV_per_ang": 0.12, "free_energy_at_25_C_kJ_per_mol": {"ωB97M-V": 10.3, "PBE0-D3(BJ)": 22.4, "r²SCAN-D4": 13.4, "LC-ωPBE-D3(BJ)": 17.1, "CCSD(T)": 14.1, "ωB97M-V in C-PCM": 36.3}, "energy_without_thermal_terms_by_ωB97M-V_kJ_per_mol": -57.9, "centre": "Si2", "centre's_charge": 2.08, "centre's_neighbours": [{"atoms": "Si2–N5", "group": "NH₂(Si), which leaves", "length_ang": 3.416, "bond_order": 0.03, "charge": -1.03, "hydrogen_bonds_accepted": 0}, {"atoms": "Si2–F1", "group": "F", "length_ang": 1.659, "bond_order": 0.55, "charge": -0.62, "hydrogen_bonds_accepted": 0, "angle_from_the_leaving_atom": 87}, {"atoms": "Si2–F3", "group": "F", "length_ang": 1.617, "bond_order": 0.61, "charge": -0.6, "hydrogen_bonds_accepted": 0, "angle_from_the_leaving_atom": 176}, {"atoms": "Si2–F4", "group": "F", "length_ang": 1.631, "bond_order": 0.61, "charge": -0.59, "hydrogen_bonds_accepted": 0, "angle_from_the_leaving_atom": 73}, {"atoms": "Si2–F7", "group": "F", "length_ang": 1.659, "bond_order": 0.55, "charge": -0.63, "hydrogen_bonds_accepted": 0, "angle_from_the_leaving_atom": 81}, {"atoms": "Si2–O11", "group": "OH₂", "length_ang": 1.757, "bond_order": 0.52, "charge": -0.69, "hydrogen_bonds_accepted": 0, "angle_from_the_leaving_atom": 68}]}, "the products' complex"], "barrier_at_25_C_kJ_per_mol": {"ωB97M-V": 59.3, "PBE0-D3(BJ)": 57.9, "r²SCAN-D4": 59.4, "LC-ωPBE-D3(BJ)": 63.0, "CCSD(T)": 56.3, "ωB97M-V in C-PCM": 74.2}}, "other_minima": [{"point": "intermediate 4", "what": "an adduct", "molecules": "Si₂H₆NOF₄⁻ + 2 H₃O⁺ + H₂O", "free_energy_at_25_C_kJ_per_mol": {"ωB97M-V": -11.1, "PBE0-D3(BJ)": 0.2, "r²SCAN-D4": -11.9, "LC-ωPBE-D3(BJ)": -9.8, "CCSD(T)": -0.6, "ωB97M-V in C-PCM": 18.3}, "energy_without_thermal_terms_by_ωB97M-V_kJ_per_mol": -97.4, "centre": "Si2", "centre's_charge": 1.97, "centre's_neighbours": [{"atoms": "Si2–N5", "group": "NH₂(Si), which leaves", "length_ang": 1.979, "bond_order": 0.42, "charge": -0.94, "hydrogen_bonds_accepted": 0}, {"atoms": "Si2–F1", "group": "F", "length_ang": 1.683, "bond_order": 0.52, "charge": -0.65, "hydrogen_bonds_accepted": 0, "angle_from_the_leaving_atom": 87}, {"atoms": "Si2–F3", "group": "F", "length_ang": 1.682, "bond_order": 0.53, "charge": -0.64, "hydrogen_bonds_accepted": 0, "angle_from_the_leaving_atom": 88}, {"atoms": "Si2–F4", "group": "F", "length_ang": 1.678, "bond_order": 0.54, "charge": -0.63, "hydrogen_bonds_accepted": 0, "angle_from_the_leaving_atom": 179}, {"atoms": "Si2–F7", "group": "F", "length_ang": 1.696, "bond_order": 0.5, "charge": -0.63, "hydrogen_bonds_accepted": 0, "angle_from_the_leaving_atom": 88}, {"atoms": "Si2–O11", "group": "OH", "length_ang": 1.834, "bond_order": 0.45, "charge": -0.77, "hydrogen_bonds_accepted": 2, "angle_from_the_leaving_atom": 89}]}], "ways_into_side_wells": [{"from": "intermediate 3", "to": "intermediate 4", "point": "saddle 4", "what": "Between the two ends of its descents, H17 moves from O11 to O9.", "unstable_mode_per_cm": "484i", "that_mode_mostly_changes": ["O11–H17", "O9–H17"], "free_energy_at_25_C_kJ_per_mol": {"ωB97M-V": -15.3, "PBE0-D3(BJ)": -4.7, "r²SCAN-D4": -17.2, "LC-ωPBE-D3(BJ)": -14.6, "CCSD(T)": -4.2, "ωB97M-V in C-PCM": 13.2}, "energy_without_thermal_terms_by_ωB97M-V_kJ_per_mol": -97.1, "note": "By ωB97M-V, with the thermal terms, it lies under a neighbouring minimum, and so is no barrier from that side.", "centre": "Si2", "centre's_charge": 1.98, "centre's_neighbours": [{"atoms": "Si2–N5", "group": "NH₂(Si), which leaves", "length_ang": 1.97, "bond_order": 0.43, "charge": -0.94, "hydrogen_bonds_accepted": 0}, {"atoms": "Si2–F1", "group": "F", "length_ang": 1.678, "bond_order": 0.52, "charge": -0.64, "hydrogen_bonds_accepted": 0, "angle_from_the_leaving_atom": 87}, {"atoms": "Si2–F3", "group": "F", "length_ang": 1.676, "bond_order": 0.54, "charge": -0.64, "hydrogen_bonds_accepted": 0, "angle_from_the_leaving_atom": 88}, {"atoms": "Si2–F4", "group": "F", "length_ang": 1.675, "bond_order": 0.55, "charge": -0.63, "hydrogen_bonds_accepted": 0, "angle_from_the_leaving_atom": 178}, {"atoms": "Si2–F7", "group": "F", "length_ang": 1.691, "bond_order": 0.5, "charge": -0.63, "hydrogen_bonds_accepted": 0, "angle_from_the_leaving_atom": 88}, {"atoms": "Si2–O11", "group": "OH", "length_ang": 1.868, "bond_order": 0.42, "charge": -0.74, "hydrogen_bonds_accepted": 2, "angle_from_the_leaving_atom": 88}], "other_changing_bonds": [{"atoms": "O9–H17", "length_ang": 1.175, "bond_order": 0.45}, {"atoms": "O11–H17", "length_ang": 1.251, "bond_order": 0.38}]}], "net_reaction": {"about": "That bond's reaction with the neutral reagent, between separate molecules in the continuum with no explicit water, each at 1 mol/L but for water, which is pure. Against eight measured equilibria, ωB97M-V's net reactions are 28 kJ/mol (109%) too favourable for the four in which HF replaces a borate's OH, and 6 (47%) off on average for the rest. Against the NBS tables (Wagman et al., J. Phys. Chem. Ref. Data 11, Suppl. 2, 1982), ωB97M-V in SMD hydrates a lone HF 14 kJ/mol (43%) too weakly, and a water 4 kJ/mol (16%) too strongly, which by itself makes the side with HF too high.", "smiles": "F + F[Si](F)(F)N[SiH3] >> F[Si](F)(F)F + N[SiH3]", "free_energy_at_25_C_kJ_per_mol": {"ωB97M-V": -42.2, "PBE0-D3(BJ)": -39.2, "r²SCAN-D4": -49.1, "LC-ωPBE-D3(BJ)": -36.0, "CCSD(T)": -45.0, "ωB97M-V in C-PCM": -45.2}, "energy_without_thermal_terms_by_ωB97M-V_kJ_per_mol": -36.1}, "other_saddles_or_held_points": {"about": "These are the structures' own B3LYP-D4 energies, with no thermal terms, above the reactants' complex. None is on the paths above.", "list": [{"between": ["the products' complex", "intermediate 4"], "is_a_saddle": true, "energy_kJ_per_mol": 0.5, "changing_bonds_ang": ["Si–N 3.34"]}, {"between": ["the reactants' complex", "intermediate 2"], "is_a_saddle": true, "energy_kJ_per_mol": 26.1, "changing_bonds_ang": ["Si–F 2.16", "F–H 1.10", "O–H 1.27", "O–H 1.02", "O–H 1.57"]}]}, "starts_in_the_search": 8691, "doubts": ["Some of these results are doubtful; see the notes after them."], "series": ["Si–NHSiH₃, with NH₂ or F on the centre, in which what changes is the number of F groups on the centre", "Si–NHSiH₃, with OH or F on the centre, in which what changes is the number of F groups on the centre", "SiF–NHSiH₃, with F or NHSiH₃ on the centre, in which what changes is the number of NHSiH₃ groups on the centre", "SiF₃ bound to N, in which what changes is the group that leaves", "SiF₃ bound to SiH₃ through a bridge, in which what changes is the bridge", "SiF₃–NHSiH₃ with each etchant"], "structures_ang": {"the separate cluster": ["F -2.493 -0.786 0.443", "Si -0.960 -1.150 0.191", "F -0.866 -1.523 -1.352", "F -0.737 -2.488 1.025", "N 0.131 0.044 0.590", "Si 0.981 1.204 -0.412", "H 0.312 0.137 1.595", "H 0.671 2.580 0.040", "H 0.517 0.998 -1.800", "H 2.444 0.985 -0.320"], "the reactants' complex": ["F -1.912 -1.213 -1.597", "Si -1.967 -0.225 -0.348", "F -3.500 0.040 -0.023", "F -1.420 1.156 -0.937", "N -1.153 -0.807 0.979", "Si -1.563 -0.818 2.680", "F 1.525 -1.684 0.101", "O 1.128 0.978 -2.478", "O 1.157 -1.725 -2.224", "O 2.035 0.851 -0.031", "O 0.735 2.297 1.606", "H -0.217 -1.184 0.765", "H -1.565 -2.208 3.194", "H -0.568 -0.029 3.446", "H -2.905 -0.213 2.818", "H 1.879 -0.123 0.148", "H 1.099 -0.762 -2.464", "H 0.245 1.382 -2.531", "H 1.664 1.416 -3.160", "H 0.292 -2.114 -2.441", "H 1.339 -1.757 -0.994", "H 1.475 1.415 0.635", "H 1.698 1.012 -0.973", "H -0.190 2.423 1.339", "H 0.689 1.892 2.489"], "saddle 1": ["F -2.357 0.962 2.514", "Si -1.641 0.768 1.094", "F -0.458 -0.246 1.432", "F -0.961 2.176 0.792", "N -2.802 0.276 0.001", "Si -2.945 0.259 -1.745", "F -0.162 0.483 -1.214", "O 2.016 1.835 -0.463", "O 2.815 0.512 1.458", "O 2.192 -1.963 0.949", "O 0.682 -1.720 -1.294", "H -3.658 -0.042 0.465", "H -2.468 1.526 -2.338", "H -4.400 0.120 -1.998", "H -2.258 -0.893 -2.373", "H 0.207 -0.539 -1.255", "H 1.796 2.746 -0.209", "H 2.446 1.114 0.633", "H 1.173 1.427 -0.778", "H 2.569 -0.462 1.292", "H 2.362 0.793 2.274", "H 1.692 -2.373 1.675", "H 2.980 -2.520 0.832", "H 1.224 -1.873 -0.475", "H -0.043 -2.366 -1.269"], "intermediate 1": ["F -1.684 1.682 0.783", "Si -0.766 0.840 1.851", "F -1.415 0.649 3.332", "F -1.600 -0.599 1.346", "N 0.762 0.139 1.386", "Si 2.306 0.697 2.033", "F -0.010 2.269 2.330", "O -1.403 1.126 -1.966", "O 0.999 0.285 -1.319", "O 0.438 -2.237 -1.838", "O -1.899 -1.291 -1.127", "H 0.719 -0.881 1.303", "H 2.283 0.858 3.506", "H 2.696 1.974 1.397", "H 3.297 -0.348 1.679", "H -1.827 -1.104 -0.143", "H -1.683 1.540 -2.799", "H 0.155 0.719 -1.666", "H -1.709 1.702 -1.240", "H 0.924 0.299 -0.292", "H 0.923 -0.689 -1.577", "H 0.860 -2.902 -1.267", "H 0.523 -2.571 -2.748", "H -1.836 -0.379 -1.567", "H -1.051 -1.776 -1.397"], "saddle 2": ["F -3.289 -0.246 1.688", "Si -1.899 0.451 1.226", "F -0.793 0.769 2.382", "F -2.546 1.983 1.394", "N -1.532 0.726 -0.496", "Si -1.922 -0.556 -1.691", "F -1.200 -1.127 1.062", "O 0.921 1.306 -0.779", "O 1.958 0.963 1.712", "O 2.016 -1.065 -1.555", "O 1.409 -1.445 0.937", "H -1.950 1.614 -0.796", "H -0.776 -1.479 -1.796", "H -3.142 -1.281 -1.276", "H -2.147 0.141 -2.976", "H 0.413 -1.433 0.985", "H 1.344 1.362 0.118", "H 1.364 0.529 -1.211", "H -0.222 1.018 -0.624", "H 1.313 1.227 2.391", "H 2.833 1.236 2.034", "H 2.955 -1.150 -1.794", "H 1.523 -1.585 -2.211", "H 1.660 -1.408 -0.050", "H 1.709 -0.549 1.326"], "intermediate 2": ["F -1.288 2.139 -1.575", "Si -1.898 0.762 -0.972", "F -2.502 -0.369 -1.973", "F -3.391 1.444 -0.759", "N -0.175 -0.044 -1.210", "Si 0.385 -0.448 -2.887", "F -1.757 0.461 0.623", "O 1.281 -0.452 2.054", "O -0.720 0.534 3.301", "O 1.921 1.364 0.298", "O 0.204 -2.331 0.603", "H -0.141 -0.913 -0.644", "H -0.161 -1.778 -3.214", "H 1.862 -0.463 -2.854", "H -0.121 0.596 -3.797", "H 0.532 0.565 -0.754", "H 1.582 0.256 1.391", "H 0.893 -1.223 1.516", "H 0.504 -0.043 2.595", "H -0.529 1.359 3.777", "H -1.320 0.785 2.577", "H 2.829 1.338 -0.046", "H 1.785 2.274 0.608", "H -0.562 -2.758 1.019", "H 0.788 -3.055 0.325"], "held point 1": ["F -0.629 -2.340 2.035", "Si 0.359 -1.109 1.966", "F 1.118 -1.090 3.348", "F -0.515 0.187 1.806", "N -1.294 -1.050 -1.022", "Si -2.847 -1.670 -0.609", "F 1.377 -1.383 0.799", "O 1.835 -0.316 -2.105", "O 1.392 1.759 -0.660", "O 2.095 1.141 1.762", "O -1.163 2.116 -0.693", "H -1.176 -0.038 -1.085", "H -2.722 -3.128 -0.364", "H -3.914 -1.485 -1.637", "H -3.306 -0.984 0.625", "H 3.043 0.944 1.843", "H 1.768 -1.107 -1.545", "H 2.737 -0.336 -2.466", "H -0.752 -1.516 -1.748", "H 0.383 1.920 -0.657", "H 1.581 0.930 -1.233", "H 1.925 1.844 2.410", "H 1.687 1.556 0.293", "H -1.538 2.296 0.185", "H -1.446 2.860 -1.249"], "the products' complex": ["F 0.399 -0.682 1.438", "Si 1.363 0.293 0.480", "F 0.027 0.961 -0.291", "F 2.784 -0.421 0.979", "N -2.332 -0.457 0.361", "Si -2.475 -1.023 2.107", "F 1.439 1.511 1.611", "O -0.954 -2.315 -1.289", "O 1.305 -1.028 -0.875", "O 2.395 1.283 -0.706", "O 1.476 3.501 -1.628", "H -3.212 -0.073 -0.007", "H -1.987 0.079 2.951", "H -3.920 -1.262 2.292", "H -1.699 -2.266 2.219", "H 3.325 1.408 -0.452", "H -1.196 -2.372 -2.228", "H -1.604 0.269 0.233", "H -0.913 -3.234 -0.978", "H 0.439 -1.520 -1.039", "H -2.034 -1.227 -0.279", "H 1.179 4.094 -0.919", "H 2.035 2.173 -1.057", "H 2.152 4.005 -2.109", "H 2.008 -1.697 -0.816"], "saddle 3": ["F 0.150 -2.084 -0.449", "Si 1.618 -1.428 -0.152", "F 2.232 -0.463 1.007", "F 2.083 -2.778 0.676", "N 0.943 0.189 -0.970", "Si 2.048 1.626 -1.161", "F 2.630 -1.655 -1.393", "O -0.901 2.299 0.261", "O -2.417 -1.100 -1.215", "O -0.444 -1.136 2.256", "O -2.237 0.201 0.985", "H 0.549 -0.063 -1.886", "H 3.339 1.113 -1.656", "H 2.178 2.264 0.159", "H 1.412 2.521 -2.148", "H -1.554 -0.332 1.534", "H -1.354 2.914 -0.339", "H -0.576 2.847 0.994", "H 0.131 0.529 -0.434", "H -3.147 -1.738 -1.270", "H -1.604 -1.636 -1.184", "H -1.783 1.075 0.733", "H -0.707 -2.058 2.411", "H -0.217 -0.786 3.132", "H -2.374 -0.321 0.110"], "intermediate 3": ["F 2.783 0.897 0.604", "Si 1.272 0.347 1.035", "F 0.752 0.230 -0.557", "F 1.611 0.308 2.669", "N 1.909 -1.489 0.919", "Si 1.669 -2.391 -0.636", "F 0.623 1.905 1.169", "O -0.755 3.163 -0.754", "O -0.402 -0.394 1.490", "O -2.249 1.527 -1.831", "O -2.237 -0.646 -0.390", "H 2.912 -1.471 1.148", "H 0.222 -2.471 -0.899", "H 2.226 -3.744 -0.413", "H 2.424 -1.692 -1.690", "H -0.241 2.724 -0.037", "H -1.264 3.871 -0.327", "H 1.486 -2.023 1.689", "H -1.590 2.246 -1.353", "H -1.132 -0.449 0.801", "H -0.787 -0.153 2.348", "H -2.251 0.664 -1.296", "H -1.901 1.325 -2.718", "H -1.955 -1.419 -0.911", "H -3.124 -0.867 -0.057"], "held point 2": ["F 1.665 2.142 0.542", "Si 0.047 2.508 0.491", "F 0.094 3.618 1.665", "F 0.247 3.224 -0.961", "N -0.272 0.076 -1.887", "Si 1.310 -0.157 -2.526", "F -1.599 2.544 0.297", "O -0.505 -2.484 0.605", "O 1.494 -1.061 1.375", "O -2.277 -0.647 0.950", "O -0.201 0.923 1.207", "H -0.712 -0.672 -1.354", "H 1.795 1.144 -3.048", "H 1.421 -1.152 -3.634", "H 2.195 -0.628 -1.432", "H -2.869 -0.735 1.717", "H -1.284 -1.833 0.746", "H 0.344 -2.007 0.929", "H -0.651 -3.275 1.156", "H 2.241 -1.039 0.752", "H 1.872 -1.257 2.249", "H -2.852 -0.478 0.183", "H -1.078 0.431 1.127", "H -0.969 0.563 -2.449", "H 0.546 0.252 1.300"], "intermediate 4": ["F -1.134 -1.678 -0.207", "Si -1.752 -0.317 0.567", "F -3.344 -0.774 0.271", "F -1.728 -1.066 2.069", "N -1.761 0.571 -1.201", "Si -1.937 2.368 -1.267", "F -2.244 1.159 1.241", "O 3.211 -1.641 0.065", "O 1.493 -1.360 2.013", "O 1.683 0.167 -1.046", "O -0.014 0.229 0.782", "H -2.529 0.136 -1.728", "H -1.754 2.759 -2.684", "H -0.875 2.966 -0.439", "H -3.296 2.716 -0.818", "H 2.364 -0.502 -0.707", "H 0.801 -0.709 1.550", "H 3.246 -2.501 -0.389", "H 4.133 -1.409 0.272", "H 2.201 -1.571 1.317", "H 1.039 -2.191 2.247", "H 2.129 1.028 -1.157", "H 0.941 0.256 -0.290", "H -0.919 0.287 -1.715", "H 0.046 1.077 1.253"], "saddle 4": ["F -1.159 -1.712 -0.084", "Si -1.794 -0.327 0.619", "F -3.379 -0.772 0.302", "F -1.800 -1.015 2.147", "N -1.728 0.499 -1.168", "Si -1.875 2.298 -1.305", "F -2.263 1.180 1.229", "O 3.172 -1.621 -0.071", "O 1.439 -1.362 1.984", "O 1.756 0.308 -0.987", "O -0.025 0.216 0.871", "H -2.487 0.059 -1.703", "H -1.650 2.628 -2.731", "H -0.825 2.910 -0.472", "H -3.240 2.680 -0.903", "H 2.401 -0.438 -0.693", "H 0.687 -0.613 1.480", "H 3.148 -2.432 -0.609", "H 4.111 -1.448 0.109", "H 2.125 -1.588 1.297", "H 0.980 -2.188 2.217", "H 2.238 1.156 -0.992", "H 1.021 0.354 -0.271", "H -0.876 0.184 -1.646", "H 0.024 1.044 1.380"]}, "notes_on_the_results": {"doubts": ["For saddle 1: the surface is so flat that the vibrations don't confirm it as a saddle.", "For the products' complex: a further imaginary mode of 148i cm⁻¹ remained, though it was pushed along that mode and relaxed again.", "The highest point of the climb is held point 1, and no saddle, so the barrier is only a rough one."]}, "run_times": ["search by a learned potential (OrbMol-v2) plus a model of solvation (25 atoms): 903 s on 32 vCPUs (AMD EPYC).", "convergence of saddles, with the descents to their ends, by B3LYP-D4 in C-PCM water, in PySCF, 8 runs (25 atoms): 418 to 761 s each on 8 vCPUs (AMD EPYC, Intel Xeon).", "relaxation of the lowest candidates by B3LYP-D4 in C-PCM water, in PySCF, 7 runs (25 atoms): 114 to 467 s each on 8 vCPUs (AMD EPYC, Intel Xeon).", "vibrations by B3LYP-D4 in C-PCM water, in PySCF, 12 runs (25 atoms): 607 to 1,046 s each on 16 vCPUs (AMD EPYC, Intel Xeon).", "def2-TZVPD single points in PySCF, in four functionals in SMD water, and in ωB97M-V also in C-PCM and a vacuum, 20 runs (2 to 25 atoms): 11 to 1,003 s each on 4 vCPUs (AMD EPYC, Intel Xeon).", "search by a learned potential (OrbMol-v2) plus a model of solvation, 4 runs (15 to 25 atoms): 225 to 1,111 s each on 16 vCPUs (AMD EPYC, Intel Xeon).", "search by a learned potential (OrbMol-v2) plus a model of solvation, 4 runs (2 to 10 atoms): 11 to 213 s each on 4 vCPUs (AMD EPYC, Intel Xeon).", "relaxation of the lowest candidates by B3LYP-D4 in C-PCM water, in PySCF, 9 runs (2 to 15 atoms): 12 to 165 s each on 4 vCPUs (AMD EPYC, Intel Xeon).", "vibrations by B3LYP-D4 in C-PCM water, in PySCF, 5 runs (2 to 15 atoms): 7 to 311 s each on 4 vCPUs (AMD EPYC)."]}